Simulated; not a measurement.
{"formula": "AcGaIrO6", "space_group": "P312", "property": "refractive index and optical absorption", "method": {"name": "r²SCAN by independent particles, moved to HSE06's gap, without excitons, local fields, phonons or spin–orbit coupling", "program": "dft", "known_error": "We have no test on magnets, and in our tests on 54 other crystals with direct gaps over 1.2 eV, it missed the refractive index measured below the gap by 3% on average."}, "notes": ["Spin–orbit coupling, which is left out, may change the gap and this spectrum.", "The onsets share the error of HSE06's gap. In our one test on a magnet of a 4d or 5d metal HSE06's gap was about 2 eV wider than the measured one, and in 44 magnetic insulators of 3d metals it missed by 0.7 eV on average.", "The remaining notes are on the crystal's structure and ground state.", "The magnetic orders were compared without spin–orbit coupling, which is strong on Ir, and can change which is lowest.", "r²SCAN can choose the wrong magnetic order, or give one to a crystal that really has none."], "caution": "Some of these results are doubtful; see the notes after them.", "values": {"refractive_index_at_long_wavelengths": 2.38, "electronic_permittivity": 5.69, "refractive_index_at_589_nm": 2.97, "refractive_index_at_589_nm_by_polarisation": {"across c": 3.11, "along c": 2.68}, "birefringence_at_long_wavelengths": 0.147, "birefringence_at_589_nm": 0.778, "abbe_number": null, "onset_of_direct_absorption_at_1_per_μm_eV": 1.9, "onset_above_band_gap_eV": 0.15, "onset_of_direct_absorption_at_10_per_μm_eV": 2.3, "direct_absorption_at_589_nm_per_μm": 3.6, "efficiency_of_an_ideal_solar_cell_0.5_μm_thick_by_direct_absorption_percent": 22.7}, "structure": {"cell": {"a": 5.181, "c": 5.366}, "sites": [["Ga", "1a", 0, 0, 0], ["Ac", "1d", "1/3", "2/3", 0.5], ["Ir", "1e", "2/3", "1/3", 0], ["O", "6l", 0.3412, 0.0471, 0.7982]], "relaxed_in": "r²SCAN", "starting_structure": "a calculated one from the Alexandria database"}, "ground_state": {"method": "r²SCAN", "program": "dft", "energy_above_hull_meV_per_atom": 0, "magnetic_order": "antiferromagnetic", "kind_of_order_is_decided_in_this_method": false}, "notes_on_the_results": {"notes": ["Every transition is moved up by 1.19 eV, which makes the least direct gap 1.83 eV, as in HSE06. The band gap in HSE06 is 1.75 eV, and without phonons nothing is absorbed between the two.", "The transition across r²SCAN's least direct gap is weak: its Kane energy 2|p|²/m is 0.05 eV, as a mean over polarisations (0.04 across c and 0.05 along c). No transition at that point up to 3.0 eV higher has a mean Kane energy of 1 eV.", "Some polarisation reaches 1 per μm at 1.83 eV, and at 2.14 eV all of them do, a spread of 0.31 eV. By axis, it is first reached at 1.89 eV across c and 1.90 eV along c.", "Up to 9 eV, the mean ε₂, smoothed by 0.1 eV, has peaks of 5.3 at 2.6 eV, 6.7 at 3.7 eV, 1.3 at 5.6 eV and 5.2 at 7.8 eV.", "Light of 589 nm lies above the direct gap, so the index there is the real part of a complex one, which we haven't tested and which can change fast with the wavelength. The mean index rises by 0.4320 from 656 to 486 nm, for an Abbe number of 4.6, which doesn't count, since the crystal absorbs at or near those wavelengths.", "Sunlight (AM1.5G) offers 21.1 mA/cm² above the band gap of 1.75 eV, of which a film 500 nm thick on a mirror, with no reflection at its front, absorbs 17.1 by direct transitions. With only the radiative loss of a perfect absorber with that gap, a film's efficiency would be 22.7%. That is as uncertain as the absorption near the edge.", "The shift exceeds the gap that it corrects, so the strength of the absorption near the edge is uncertain. Where that absorption is strong, the index is uncertain too, even at long wavelengths. In a magnet one shift for all transitions is crude, and those within an ion's own shell, which colour many such crystals, are missing. Its magnetic order, with its orbitals, has less symmetry than the given structure, and so adds to any difference between polarisations. Domains, or warmth, would average that part out. If p, d or f levels of Ir form a band edge, spin–orbit coupling mixes them, which can brighten a weak or forbidden transition, though not one that parity forbids, and can shrink the spread between polarisations.", "The order of its spins splits polarisations that the given structure makes alike, so the spread of the onsets is unsure, and the birefringence may owe something to that order.", "HSE06 can hold up moments and open a false gap in a compound of a 4d or 5d metal that is really a metal, as many ruthenates and molybdates are.", "The remaining notes are on the crystal's structure and ground state.", "The magnetic order is undecided, since the states that were compared may fill their orbitals differently.", "Without a U, the gap in r²SCAN of a compound with moments on an open d shell can be several times too narrow."]}, "run_times": {"this_property": ["HSE06 single point (18 atoms, 32 k-points, spin-polarised): 47 s on 16 vCPUs (AMD EPYC).", "r²SCAN single point with independent-particle optics, 2 runs (18 atoms, 150 k-points, spin-polarised): 43 s (1 k-point for the optics, 58 empty bands) and 12 min (88 empty bands, k·p interpolation between the k-points) on 16 vCPUs (AMD EPYC).", "Together these used 3.6 vCPU-hours."]}}